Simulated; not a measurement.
{"formula": "Sr2AlTaO6", "space_group": "Fm-3m", "property": "refractive index and optical absorption", "method": {"name": "r²SCAN by independent particles, moved to HSE06's gap, without excitons, local fields, phonons or spin–orbit coupling", "program": "dft", "known_error": "In our tests on 54 crystals with direct gaps over 1.2 eV, it missed the refractive index measured below the gap by 3% on average, while Abbe numbers were about a quarter too high, and absorption near the edge was often only half the measured."}, "notes": ["The onsets share the error of HSE06's gap. In our tests on 35 oxides of early transition metals to which it gave over 4 eV, HSE06's gap was always wider than the measured one, mostly an edge of absorption, by 1.0 eV on average.", "The remaining notes are on the crystal's structure and ground state.", "In a wide-gap oxide of Ti, V, Nb, Ta, Mo or W, the gap in r²SCAN is typically 0 to 15% below the measured edge of absorption, by our tests.", "With spin–orbit coupling a gap in r²SCAN is usually too narrow, so it needn't be nearer the real one than the gap without."], "caution": "Some of these results are doubtful; see the notes after them.", "structure": {"cell": {"a": 7.787}, "sites": [["Sr", "8c", 0.25, 0.25, 0.25], ["Al", "4a", 0, 0, 0], ["Ta", "4b", 0.5, 0.5, 0.5], ["O", "24e", 0.2457, 0, 0]], "relaxed_in": "r²SCAN", "starting_structure": "a calculated one from the Materials Cloud three-dimensional crystals database, as copied in the data set Massive Atomic Diversity"}, "values": {"refractive_index_at_long_wavelengths": 1.98, "electronic_permittivity": 3.9, "refractive_index_at_589_nm": 2.01, "abbe_number": 40, "onset_of_direct_absorption_at_1_per_μm_eV": 5.52, "onset_above_band_gap_eV": 0.29, "onset_of_direct_absorption_at_10_per_μm_eV": 5.94, "direct_absorption_at_589_nm_per_μm": 0, "efficiency_of_an_ideal_solar_cell_0.5_μm_thick_by_direct_absorption_percent": 0.0}, "ground_state": {"method": "r²SCAN", "program": "dft", "energy_above_hull_meV_per_atom": 0, "magnetic_order": "none"}, "notes_on_the_results": {"notes": ["Every transition is moved up by 1.05 eV, which makes the least direct gap 5.23 eV, as in HSE06. That is also its band gap.", "The transition across r²SCAN's least direct gap, at Γ, is forbidden or nearly so: its Kane energy 2|p|²/m is under 0.01 eV. The first transition at that point whose mean Kane energy is 1 eV or more lies 0.57 eV higher.", "Up to 12 eV, the mean ε₂, smoothed, has peaks of 8.5 at 6.7 eV and 4.9 at 10.1 eV.", "Spin–orbit coupling, which is left out, narrows the least direct gap by 0.10 eV, and may move the onsets by as much."]}, "run_times": {"this_property": ["HSE06 single point (10 atoms, 4×4×4 k-mesh): 7 s on 16 vCPUs (AMD EPYC).", "r²SCAN single point with independent-particle optics, 2 runs (10 atoms, 5×5×5 k-mesh): 3 s (1 k-point for the optics, 32 empty bands) and 13 s (43 empty bands) on 4 vCPUs (AMD EPYC).", "Together these used 2.9 vCPU-minutes."]}}